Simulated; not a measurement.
{"formula": "Rb3Bi(PO4)2", "space_group": "P-3m1", "property": "spin–orbit splittings at the band edges", "method": {"name": "r²SCAN with spin–orbit coupling", "program": "dft", "known_error": "In our tests on 11 semiconductors with no atom heavier than tellurium, r²SCAN's split-off energies were typically 5% under the measured ones (in Carrier and Wei, arXiv:cond-mat/0403409), while its gaps are usually too narrow, and its spin splittings have had only one test against measurement (Sakano et al., arXiv:1205.3005)."}, "notes": ["The bands, and so the gap, were made self-consistent with spin–orbit coupling, with no atom moved.", "The crystal has an inversion, which with time reversal keeps every level twofold, so no band's spins are split.", "The remaining notes are on the crystal's structure and ground state.", "With spin–orbit coupling a gap in r²SCAN is usually too narrow, so it needn't be nearer the real one than the gap without."], "structure": {"cell": {"a": 5.776, "c": 8.163}, "sites": [["Rb", "1a", 0, 0, 0], ["Rb", "2d", "1/3", "2/3", 0.2529], ["Bi", "1b", 0, 0, 0.5], ["P", "2d", "1/3", "2/3", 0.737], ["O", "2d", "1/3", "2/3", 0.922], ["O", "6i", 0.187, 0.813, 0.6716]], "relaxed_in": "r²SCAN", "starting_structure": "a calculated one from the Alexandria database"}, "values": {"r²SCAN_gap_without_the_coupling_eV": 4.36, "r²SCAN_gap_with_the_coupling_eV": 3.42, "valence_top_at": "H", "conduction_bottom_at": "A", "valence_spin_splitting_meV": 0, "valence_spin_splitting_coefficient_α_eV_Å": 0, "conduction_spin_splitting_meV": 0, "conduction_spin_splitting_coefficient_α_eV_Å": 0}, "ground_state": {"method": "r²SCAN", "program": "dft", "energy_above_hull_meV_per_atom": 10, "magnetic_order": "none"}, "notes_on_the_results": {"notes": ["Without the coupling, the conduction edge at A has three levels within 788 meV. With it, the second pair of levels there lies 1.74 eV higher than the first, and the third 2.26 eV higher. The closest fit to one threefold level has a split-off energy of 1.88 eV. That doesn't count as a value, since levels so far apart may be unrelated, and fit by chance.", "Without the coupling, the valence edge isn't a threefold level that lies clear of the other bands, so it gets no split-off energy.", "The remaining notes are on the crystal's structure and ground state.", "Without spin–orbit coupling, a wide gap in r²SCAN of an oxide of Bi is typically within about 10% of the measured edge of absorption."]}, "run_times": {"this_property": ["r²SCAN+SOC single point with band energies (14 atoms, 48 k-points, with a search for the band edges over many further k-points): 8 s on 16 vCPUs (Intel Xeon)."]}}